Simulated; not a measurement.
{"formula": "Ba3Sb4O", "space_group": "P2_1/c", "property": "band gap under pressure", "method": {"name": "r²SCAN+rVV10, from cells of slightly less and more volume with the shape and atoms relaxed, at 0 K", "program": "dft", "known_error": "In our tests of r²SCAN on nine mostly stiff crystals without moments, the gap's dE/d ln V was on average 1.0 eV from the measured one and its dE/dP 7 meV per GPa, though a soft crystal's error per GPa can be many times that."}, "notes": ["The slopes leave out spin–orbit coupling, which can change them.", "The remaining notes are on the crystal's structure and ground state.", "Without spin–orbit coupling, a narrow gap in r²SCAN+rVV10 of a compound of Sb, Te, Hg or Tl can be too wide as well as too narrow."], "caution": "Some of these results are doubtful; see the notes after them.", "structure": {"cell": {"a": 7.003, "b": 12.828, "c": 13.003, "beta": 112.5}, "sites": [["Ba", "4e", 0.1125, 0.0536, 0.2228], ["Ba", "4e", 0.2957, 0.5586, 0.0463], ["Ba", "4e", 0.3131, 0.2325, 0.981], ["Sb", "4e", 0.1523, 0.1564, 0.6864], ["Sb", "4e", 0.2036, 0.7298, 0.7642], ["Sb", "4e", 0.2208, 0.6544, 0.5627], ["Sb", "4e", 0.4325, 0.0165, 0.8422], ["O", "4e", 0.3331, 0.0872, 0.4216]], "relaxed_in": "r²SCAN+rVV10", "starting_structure": "a calculated one from the Materials Project"}, "values": {"gap_slope_with_pressure_meV_per_GPa": -8.3, "gap_slope_with_log_volume_eV": 0.24, "least_direct_gap_slope_with_log_volume_eV": 0.77, "hydrostatic_bulk_modulus_GPa": 29.4}, "ground_state": {"method": "r²SCAN+rVV10", "program": "dft", "energy_above_hull_meV_per_atom": 0, "band_gap_eV": 0.51, "band_gap_with_spin_orbit_eV": 0.48, "magnetic_order": "none"}, "notes_on_the_results": {"notes": ["With 2% less and more volume (steps of 0.02 in ln V), and the shape and atoms relaxed, the pressure changes by +0.62 and −0.56 GPa, which is a bulk modulus of 29.4 GPa. Each 1% of volume changes a by 0.41%, b by 0.40% and c by 0.23%, and the angles too.", "The r²SCAN+rVV10 gap changes by −4 meV when squeezed and by +6 meV when stretched, so dE/d ln V is 0.24 eV and dE/dP is −8.3 meV per GPa.", "The least direct gap changes by −15 meV when squeezed and by +16 meV when stretched, so its dE/d ln V is 0.77 eV and its dE/dP is −26.1 meV per GPa.", "A slope of under 1 eV in the volume is within the method's error, so even its sign is unsure."]}, "run_times": {"this_property": ["r²SCAN+rVV10 relaxation in a fixed cell, 9 runs (32 atoms, 45 k-points): from 40 s (4 steps) to 85 s (6 steps) on 16 vCPUs (AMD EPYC), summing to 8.8 min.", "r²SCAN+rVV10 single point with band energies, 3 runs (32 atoms, 24 k-points, bands at 32 k-points): 28 to 35 s each on 16 vCPUs (AMD EPYC), summing to 96 s.", "Together these used 2.8 vCPU-hours."]}}